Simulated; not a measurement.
{"formula": "C6H12CoN8O8", "space_group": "P-1", "property": "surface energy and band edges", "of": {"face": "(0 1 0)", "terminations": ["O, with O (out of CONH) at 0.27 Å, N (out of CONH) at 0.72 Å, N at 2.05 Å, CH at 2.45 Å and NH at 2.92 Å beneath it as cut", "H, with N at 0.78 Å, C at 0.90 Å, O at 1.49 Å, COH (out of CONH) at 1.83 Å, CNH (out of CONH) at 2.20 Å and C at 3.14 Å beneath it as cut"]}, "method": {"name": "r²SCAN+rVV10 on a slab", "program": "dft"}, "notes": ["The cut isn't flat, but goes round some atoms.", "The cut breaks 1.8 Co–N (2.12 Å) bonds per nm², besides 7.3 H···O (1.83 to 1.93 Å) hydrogen bonds, for the two new faces together.", "The slab's two sides differ, so its energy and stress are their means, and any pair of numbers is in the order of the terminations.", "The slab is bare and stoichiometric. A learned potential (PET-OMat) chose its cut and starting positions, from which r²SCAN+rVV10 relaxed it, with its middle held.", "The remaining notes are on the crystal's structure and ground state.", "Without a U, the gap in r²SCAN+rVV10 of a compound with moments on an open d shell can be several times too narrow.", "r²SCAN+rVV10 can choose the wrong magnetic order, or give one to a crystal that really has none."], "caution": "Some of these results are doubtful; see the notes after them.", "structure": {"cell": {"a": 6.598, "b": 7.004, "c": 8.261, "alpha": 108.37, "beta": 89.71, "gamma": 106.28}, "sites": [["Co", "1a", 0, 0, 0], ["C", "2i", 0.128, 0.6764, 0.11], ["C", "2i", 0.1291, 0.4805, 0.1137], ["C", "2i", 0.13, 0.1963, 0.403], ["O", "2i", 0.3028, 0.5833, 0.5344], ["O", "2i", 0.3206, 0.0825, 0.997], ["O", "2i", 0.3865, 0.5402, 0.7735], ["O", "2i", 0.4424, 0.0219, 0.6878], ["N", "2i", 0.0008, 0.3041, 0.0039], ["N", "2i", 0.0475, 0.1176, 0.2641], ["N", "2i", 0.2146, 0.2602, 0.561], ["N", "2i", 0.3045, 0.4704, 0.6246], ["H", "2i", 0.234, 0.8184, 0.1985], ["H", "2i", 0.2339, 0.4662, 0.2067], ["H", "2i", 0.3585, 0.0873, 0.6378], ["H", "2i", 0.3775, 0.0628, 0.8826], ["H", "2i", 0.3882, 0.8707, 0.6288], ["H", "2i", 0.4216, 0.1989, 0.082]], "relaxed_in": "r²SCAN+rVV10", "starting_structure": "a measured one from the Crystallography Open Database", "slab": {"atoms": 210, "thickness_A": 19.1, "surface_cell": {"a": 10.55, "b": 10.6, "gamma": 77.2}}}, "values": {"mean_surface_energy_J_per_m2": null, "ionisation_energy_eV": null, "electron_affinity_eV": null}, "ground_state": {"method": "r²SCAN+rVV10", "program": "dft", "energy_above_hull_meV_per_atom": 386, "magnetic_order": "antiferromagnetic", "kind_of_order_is_decided_in_this_method": false}, "notes_on_the_results": {"notes": ["More than 3.5 Å below the face, neighbouring atoms move 0.5 Å against each other as the slab relaxes, so it may no longer be a piece of this crystal. So its figures are unreliable, and none is given as a value.", "The remaining notes are on the crystal's structure and ground state.", "Its volume ends 6% smaller than in the measured structure from which it began. The calculation leaves out thermal and zero-point expansion.", "With one of its ions in another spin state, the crystal lies about as low, and the real one may be in that state. With one of its ions in another spin state, the crystal lies lower than in the state to which the values belong."], "on_the_method": {"known_error": "None applies, since it gives no value."}}, "run_times": {"this_property": ["The learned potential PET-OMat, first guess at the structure, which DFT may not use (70 atoms): 22 s on 4 vCPUs (AMD EPYC).", "The learned potential PET-OMat, screening and relaxations of candidate slabs, 8 runs: from 7 s (at most 96 atoms) to 24 min (at most 200 atoms, 9 faces) on 16 vCPUs, summing to 45 min.", "r²SCAN+rVV10 single point, 13 runs (spin-polarised): from 40 s (70 atoms, 24 k-points) to 12 min (210 atoms, 9 k-points, cell with vacuum) on 16 vCPUs (Intel Xeon), summing to 42 min.", "r²SCAN+rVV10 relaxation in a fixed cell, 8 runs (4 k-points, spin-polarised, cell with vacuum): from 3.1 min (140 atoms, 11 steps) to 27 min (210 atoms, 25 steps) on 16 vCPUs (Intel Xeon), summing to 82 min.", "r²SCAN+rVV10 single point with band energies, 5 runs (spin-polarised): from 17 s (70 atoms, 12 k-points, bands at 1 k-point) to 16 min (210 atoms, 9 k-points, bands at 20 k-points, cell with vacuum) on 16 vCPUs (Intel Xeon), summing to 38 min.", "HSE06 single point with band energies (70 atoms, 12 k-points, bands at 1 k-point, spin-polarised): 1.7 min on 32 vCPUs (Intel Xeon).", "Together these used 56 vCPU-hours.", "These runs were for 4 cuts of its faces together."]}}